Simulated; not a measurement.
{"formula": "AgCuIn2Se4", "space_group": "I-4", "property": "spin–orbit splittings at the band edges", "method": {"name": "r²SCAN with spin–orbit coupling", "program": "dft", "known_error": "In our tests on 11 semiconductors with no atom heavier than tellurium, r²SCAN's split-off energies were typically 5% under the measured ones (in Carrier and Wei, arXiv:cond-mat/0403409), while its gaps are usually too narrow, and its spin splittings have had only one test against measurement (Sakano et al., arXiv:1205.3005)."}, "notes": ["The bands, and so the gap, were made self-consistent with spin–orbit coupling, with no atom moved.", "The remaining notes are on the crystal's structure and ground state.", "r²SCAN+rVV10 puts Cu's and Ag's filled d levels too high, so such a compound's gap is typically 0.6 to 1.1 eV too narrow, and can close."], "caution": "Some of these results are doubtful; see the notes after them.", "values": {"r²SCAN_gap_without_the_coupling_eV": 0.14, "r²SCAN_gap_with_the_coupling_eV": 0.11, "valence_top_at": "Γ", "conduction_bottom_at": "Γ", "valence_spin_splitting_meV": 0, "valence_spin_splitting_coefficient_α_eV_Å": 0.11, "conduction_spin_splitting_meV": 1, "conduction_spin_splitting_coefficient_α_eV_Å": 0.31}, "measured": ["Measured on In2CuAgSe4 (alloy, I-42d): band gap 1.14 eV (film, optical absorption)."], "structure": {"cell": {"a": 5.914, "c": 11.824}, "sites": [["Ag", "2a", 0, 0, 0], ["Cu", "2c", 0, 0.5, 0.25], ["In", "2b", 0, 0, 0.5], ["In", "2d", 0, 0.5, 0.75], ["Se", "8g", 0.234, 0.2628, 0.3678]], "relaxed_in": "r²SCAN+rVV10", "starting_structure": "a calculated one from the Materials Project"}, "ground_state": {"method": "r²SCAN+rVV10", "program": "dft", "energy_above_hull_meV_per_atom": 4, "magnetic_order": "none"}, "notes_on_the_results": {"notes": ["r²SCAN's gap with the coupling, 0.11 eV, is well under HSE06's with spin–orbit coupling, 0.74, which can make the spin splittings many times too large.", "Without the coupling, the valence edge at Γ has three levels within 59 meV. With it, the second pair of levels there lies 40 meV lower than the first, and the third 169 meV lower. The closest fit to one threefold level has a split-off energy of 143 meV. That doesn't count as a value, since the coupling may have carried them past the other edge.", "Without the coupling, the conduction edge isn't a threefold level that lies clear of the other bands, so it gets no split-off energy.", "Spins at the valence edge: the band's two branches lie within 1 meV of each other. Near Γ they part by 2αk, with a linear coefficient α of 0.11 eV Å across [0 0 1] and next to nothing along it. The spins turn the opposite way to k as k goes round the point, in Dresselhaus's pattern. Their component along any one axis makes up at most 50% of their squared length, with each direction of k weighted by its splitting squared.", "Spins at the conduction edge: the band's two branches lie within 1 meV of each other. Near Γ they part by 2αk, with a linear coefficient α of 0.31 eV Å across [0 0 1] and next to nothing along it. The spins turn the opposite way to k as k goes round the point, in Dresselhaus's pattern. Their component along any one axis makes up at most 50% of their squared length, with each direction of k weighted by its splitting squared."]}, "run_times": {"this_property": ["r²SCAN single point, 2 runs (8 atoms): 12 s (4×4×4 k-mesh) and 22 s (200 k-points) on 4 vCPUs.", "r²SCAN single point with band energies, 3 runs (8 atoms, 128 k-points): from 25 s (bands at 3 k-points) to 70 s (bands at 97 k-points) on 4 vCPUs (AMD EPYC), summing to 2.0 min.", "r²SCAN+SOC single point with band energies (8 atoms, 75 k-points, with a search for the band edges): 1.8 min on 16 vCPUs (Intel Xeon).", "Together these used 40 vCPU-minutes."]}}